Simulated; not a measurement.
{"formula": "La4FeSb2S10", "space_group": "Pbcm", "property": "magnetic order and moments", "units": {"net spin moment": "μB per formula unit", "spin moment of Fe": "μB"}, "notes": ["An atom's calculated moment is the spin within a sphere whose radius is about 0.4 of its shortest bond. That isn't what is measured: in an ionic crystal it leaves out part of the ion's spin, a tenth in one test. So no difference from a measured moment is worked out.", "The measured volume is a single paper's, mostly at room temperature, and other papers' can differ from it by 1 or 2%.", "A ground state's magnetic order is among collinear orders.", "A ground state's net spin moment is of the spins alone.", "A ground state's spin moment of Fe is of the spin within an atomic sphere.", "A hybrid's magnetic order is among a few collinear orders from r²SCAN's search.", "The starting structure is a measured one from the Crystallography Open Database, with 68 atoms in the primitive cell.", "The ground states with a U are in PBE+U (U = 3.5 eV on Fe).", "Each ground state has the lowest of a few collinear magnetic orders, which needn't be the real crystal's.", "A method without structure_from relaxed the crystal itself. Its time sums all of its runs on this crystal, with any search of magnetic orders. A method with structure_from starts from that ground state, whose runs its time leaves out, and so does one with relaxed_again_from, which then relaxes the crystal by its own method. Runs on elements and free atoms, which many crystals share, are mostly left out too. Machines differ, so like runs' times can differ severalfold. K-points are counted before symmetry."], "notes_on_several_methods": [{"methods": ["LDA", "BLYP", "PBE", "PBEsol", "revPBE", "RPBE", "PBE+D3"], "note": "The ground state's runs didn't search the filling of the open d or f shell, so a state of lower energy, perhaps with a gap, may have been missed."}], "calculated": {"the local density approximation": [{"method": "LDA", "program": "our DFT code", "qualified_as": {"magnetic order": "undecided", "net spin moment": "in its own antiferromagnetic order"}, "values": {"magnetic order": "antiferromagnetic", "net spin moment": 0.0, "spin moment of Fe": 2.71}, "volume_above_measured_percent": -7.0, "vCPU_hours": 14, "longest_run": "Our DFT code, LDA single point with band energies (136 atoms, 36 k-points, bands at 39 k-points, spin-polarised): 10 min on 16 vCPUs (AMD EPYC)"}], "GGAs": [{"method": "BLYP", "program": "our DFT code", "qualified_as": {"magnetic order": "undecided"}, "values": {"magnetic order": "ferromagnetic", "net spin moment": 4.0, "spin moment of Fe": 3.07}, "volume_above_measured_percent": 9.1, "vCPU_hours": 20, "longest_run": "Our DFT code, BLYP single point with band energies (68 atoms, 60 k-points, bands at 57 k-points, spin-polarised): 13 min on 16 vCPUs (Intel Xeon)"}, {"method": "PBE", "program": "our DFT code", "qualified_as": {"magnetic order": "undecided"}, "values": {"magnetic order": "ferromagnetic", "net spin moment": 4.0, "spin moment of Fe": 3.01}, "volume_above_measured_percent": 0.9, "vCPU_hours": 15, "longest_run": "Our DFT code, PBE single point (136 atoms, 30 k-points, spin-polarised): 8.8 min on 32 vCPUs (Intel Xeon)"}, {"method": "PBEsol", "program": "our DFT code", "qualified_as": {"magnetic order": "undecided"}, "values": {"magnetic order": "ferromagnetic", "net spin moment": 4.0, "spin moment of Fe": 2.9}, "volume_above_measured_percent": -4.5, "vCPU_hours": 15, "longest_run": "Our DFT code, PBEsol single point with band energies (68 atoms, 72 k-points, bands at 45 k-points, spin-polarised): 5.6 min on 16 vCPUs (Intel Xeon)"}, {"method": "revPBE", "program": "our DFT code", "qualified_as": {"magnetic order": "undecided"}, "values": {"magnetic order": "ferromagnetic", "net spin moment": 4.0, "spin moment of Fe": 3.07}, "volume_above_measured_percent": 3.6, "vCPU_hours": 13, "longest_run": "Our DFT code, revPBE relaxation (68 atoms, 45 k-points, spin-polarised, 8 steps): 5.9 min on 16 vCPUs (AMD EPYC)"}, {"method": "RPBE", "program": "our DFT code", "qualified_as": {"magnetic order": "undecided"}, "values": {"magnetic order": "ferromagnetic", "net spin moment": 4.0, "spin moment of Fe": 3.09}, "volume_above_measured_percent": 4.7, "vCPU_hours": 14, "longest_run": "Our DFT code, RPBE single point (136 atoms, 16 k-points, spin-polarised, light settings): 6.1 min on 16 vCPUs (Intel Xeon)"}], "GGAs with dispersion forces": [{"method": "PBE+D3", "program": "our DFT code", "qualified_as": {"magnetic order": "undecided"}, "values": {"magnetic order": "ferromagnetic", "net spin moment": 4.0, "spin moment of Fe": 2.96}, "volume_above_measured_percent": -3.5, "vCPU_hours": 17, "longest_run": "Our DFT code, PBE+D3 single point with band energies (68 atoms, 60 k-points, bands at 52 k-points, spin-polarised): 16 min on 16 vCPUs (Intel Xeon)"}, {"method": "revPBE+D3", "program": "our DFT code", "qualified_as": {"net spin moment": "in its own antiferromagnetic order"}, "values": {"magnetic order": "antiferromagnetic", "net spin moment": 0.0, "spin moment of Fe": 2.92}, "volume_above_measured_percent": -5.1, "vCPU_hours": 23, "longest_run": "Our DFT code, revPBE+D3 single point with band energies (136 atoms, 36 k-points, bands at 34 k-points, spin-polarised): 16 min on 32 vCPUs (Intel Xeon)"}], "meta-GGAs": [{"method": "r²SCAN", "program": "our DFT code", "qualified_as": {"net spin moment": "in its own antiferromagnetic order"}, "values": {"magnetic order": "antiferromagnetic", "net spin moment": 0.0, "spin moment of Fe": 3.19}, "volume_above_measured_percent": 1.5, "vCPU_hours": 19, "longest_run": "Our DFT code, r²SCAN single point with band energies (136 atoms, 18 k-points, bands at 34 k-points, spin-polarised): 14 min on 16 vCPUs (AMD EPYC)"}, {"method": "r²SCAN+D3", "program": "our DFT code", "qualified_as": {"net spin moment": "in its own antiferromagnetic order"}, "caution": "Some of these results are doubtful; see the notes after them.", "values": {"magnetic order": "antiferromagnetic", "net spin moment": 0.0, "spin moment of Fe": 3.16}, "volume_above_measured_percent": -0.5, "vCPU_hours": 24, "longest_run": "Our DFT code, r²SCAN+D3 relaxation (68 atoms, 45 k-points, spin-polarised, 10 steps): 17 min on 16 vCPUs (Intel Xeon)", "notes_on_the_results": {"notes": ["The order that is lowest in the list has no final run to set against this one, so the pattern of the opposed spins is in doubt."]}}, {"method": "r²SCAN+D4", "program": "our DFT code", "qualified_as": {"net spin moment": "in its own antiferromagnetic order"}, "values": {"magnetic order": "antiferromagnetic", "net spin moment": 0.0, "spin moment of Fe": 3.18}, "volume_above_measured_percent": 0.3, "vCPU_hours": 32, "longest_run": "Our DFT code, r²SCAN+D4 single point with band energies (136 atoms, 18 k-points, bands at 34 k-points, spin-polarised): 35 min on 16 vCPUs (Intel Xeon)"}, {"method": "r²SCAN+rVV10", "program": "our DFT code", "qualified_as": {"net spin moment": "in its own antiferromagnetic order"}, "caution": "Some of these results are doubtful; see the notes after them.", "values": {"magnetic order": "antiferromagnetic", "net spin moment": 0.0, "spin moment of Fe": 3.17}, "volume_above_measured_percent": -0.2, "vCPU_hours": 20, "longest_run": "Our DFT code, r²SCAN+rVV10 single point with band energies (68 atoms, 45 k-points, bands at 40 k-points, spin-polarised): 5.5 min on 16 vCPUs (AMD EPYC)", "notes_on_the_results": {"notes": ["The order that is lowest in the list has no final run to set against this one, so the pattern of the opposed spins is in doubt."]}}], "functionals with a Hubbard U": [{"method": "PBE+U", "program": "our DFT code", "qualified_as": {"net spin moment": "in its own antiferromagnetic order"}, "values": {"magnetic order": "antiferromagnetic", "net spin moment": 0.0, "spin moment of Fe": 3.29}, "volume_above_measured_percent": 2.2, "vCPU_hours": 17, "longest_run": "Our DFT code, PBE+U single point with band energies (68 atoms, 45 k-points, bands at 14 k-points, spin-polarised): 9.1 min on 16 vCPUs (Intel Xeon)"}, {"method": "PBEsol with its own U and V", "program": "our DFT code", "structure_from": "HSE06", "calculation": "linear response for U and V", "magnetic_order_of_its_ground_state": "antiferromagnetic", "values": {"spin moment of Fe": 3.4}, "vCPU_hours": 83, "longest_run": "Our DFT code, PBEsol+U+V self-consistent Hubbard parameters by DFPT with ground states and bands (68 atoms, 2 k-points, 2-point q-mesh, spin-polarised): 83 min on 60 vCPUs (Intel Xeon)"}], "hybrid functionals": [{"method": "B3LYP", "program": "our DFT code", "qualified_as": {"net spin moment": "in its own antiferromagnetic order"}, "values": {"magnetic order": "antiferromagnetic", "net spin moment": 0.0, "spin moment of Fe": 3.33}, "volume_above_measured_percent": 7.4, "vCPU_hours": 65, "longest_run": "Our DFT code, B3LYP single point (68 atoms, 2 k-points, spin-polarised): 27 min on 32 vCPUs (AMD EPYC)"}, {"method": "HSE06", "program": "our DFT code", "qualified_as": {"net spin moment": "in its own antiferromagnetic order"}, "values": {"magnetic order": "antiferromagnetic", "net spin moment": 0.0, "spin moment of Fe": 3.36}, "volume_above_measured_percent": 0.8, "vCPU_hours": 65, "longest_run": "Our DFT code, HSE06 single point (68 atoms, 2 k-points, spin-polarised): 40 min on 32 vCPUs (AMD EPYC)"}, {"method": "HSE06+D3", "program": "our DFT code", "qualified_as": {"magnetic order": "its energy against the other sort of order wasn't established", "net spin moment": "in its own antiferromagnetic order"}, "values": {"magnetic order": "antiferromagnetic", "net spin moment": 0.0, "spin moment of Fe": 3.31}, "volume_above_measured_percent": -4.6, "vCPU_hours": 69, "longest_run": "Our DFT code, HSE06+D3 single point (68 atoms, 2 k-points, spin-polarised): 33 min on 32 vCPUs (AMD EPYC)"}, {"method": "HSEsol", "program": "our DFT code", "qualified_as": {"net spin moment": "in its own antiferromagnetic order"}, "values": {"magnetic order": "antiferromagnetic", "net spin moment": 0.0, "spin moment of Fe": 3.31}, "volume_above_measured_percent": -2.6, "vCPU_hours": 525, "longest_run": "Our DFT code, HSEsol relaxation (68 atoms, 2 k-points, spin-polarised, 8 steps): 6.4 h on 32 vCPUs (Intel Xeon)"}, {"method": "PBE0", "program": "our DFT code", "qualified_as": {"net spin moment": "in its own antiferromagnetic order"}, "values": {"magnetic order": "antiferromagnetic", "net spin moment": 0.0, "spin moment of Fe": 3.36}, "volume_above_measured_percent": 0.9, "vCPU_hours": 66, "longest_run": "Our DFT code, PBE0 single point (68 atoms, 2 k-points, spin-polarised): 29 min on 32 vCPUs (AMD EPYC)"}, {"method": "r²SCAN0", "program": "our DFT code", "qualified_as": {"net spin moment": "in its own antiferromagnetic order"}, "values": {"magnetic order": "antiferromagnetic", "net spin moment": 0.0, "spin moment of Fe": 3.44}, "volume_above_measured_percent": 1.6, "vCPU_hours": 83, "longest_run": "Our DFT code, r²SCAN0 single point (68 atoms, 2 k-points, spin-polarised): 58 min on 32 vCPUs (Intel Xeon)"}, {"method": "r²SCANh", "program": "our DFT code", "qualified_as": {"net spin moment": "in its own antiferromagnetic order"}, "values": {"magnetic order": "antiferromagnetic", "net spin moment": 0.0, "spin moment of Fe": 3.31}, "volume_above_measured_percent": 1.6, "vCPU_hours": 58, "longest_run": "Our DFT code, r²SCAN single point with band energies (68 atoms, 45 k-points, bands at 40 k-points, spin-polarised): 27 min on 16 vCPUs (Intel Xeon)"}]}, "without_a_value": [{"methods": ["AM05 in VASP", "BEEF-vdW in VASP", "vdW-DF2 in VASP", "rev-vdW-DF2 in VASP", "optB86b-vdW in VASP", "optB88-vdW in VASP", "vdW-DF-cx in VASP", "vdW-DF3-opt2 in VASP", "rVV10 in VASP", "LAK in VASP", "PBEsol in VASP", "r²SCAN in VASP", "r²SCAN in ABINIT", "PBE in VASP", "revTPSS in VASP"], "why": "It gave no result. It was stopped before it finished."}, {"methods": ["SCAN in VASP"], "why": "Our set-up doesn't run it."}, {"methods": ["MS2 in VASP"], "why": "It gave no result. VASP ran short of memory."}, {"methods": ["r²SCAN-L in VASP"], "why": "Our set-up doesn't run it."}, {"methods": ["OFR2 in VASP"], "why": "Our set-up doesn't run it."}, {"methods": ["linear response for U and V in r²SCAN"], "why": "Our set-up doesn't run it: At this cell's size and symmetry, the linear response could outlast the time that a run is given here."}]}